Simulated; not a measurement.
{"formula": "Sb16Te3", "space_group": "R-3m", "property": "relaxed structure and formation energy", "method": {"name": "r²SCAN+rVV10", "program": "dft", "known_error": "On layered crystals in our tests, it missed measured formation enthalpies by 0.08 eV per atom and volumes by 1.9% on average. Its competing phases and elements may have used any of our builds. Put on one zero, their energies agreed within 0.13 meV per atom in nine of ten, but about one magnetic run in fifty ended in another state."}, "notes": ["The values with spin–orbit coupling rest on a further run, with no atom moved. All the others leave it out.", "The hull is built from a list of measured and predicted phases of these elements, in the same method. Most of those were relaxed by a learned potential and then loosely by DFT, which in a few left the potential's cell as it was.", "A label such as Sb1 counts that element's sites, in the structure's order.", "The formation energy is relative to rhombohedral Sb and trigonal Te.", "Our list of phases has no other structure of this formula, so none was compared."], "caution": "Some of these results are doubtful; see the notes after them.", "values": {"formation_energy_eV_per_atom": -0.032, "energy_above_hull_meV_per_atom": 2, "cohesive_energy_eV_per_atom": 2.78, "band_gap_eV": 0.0, "states_at_fermi_level_per_eV_per_atom": 0.05, "unenhanced_sommerfeld_coefficient_mJ_per_K2_per_mol_of_atoms": 0.11, "density_g_per_cm3": 6.55, "volume_Å3_per_atom": 31.12, "magnetic_order": "none", "formation_energy_with_spin_orbit_eV_per_atom": -0.03, "band_gap_with_spin_orbit_eV": 0.0, "states_at_fermi_level_with_spin_orbit_per_eV_per_atom": 0.03, "dimensions_of_bonding": 2, "is_polar": false, "nearest_neighbours_Å": {"Sb–Sb": 2.92, "Sb–Te": 3.01}, "neighbours": {"Sb1": "3 Sb at 2.92 Å and 3 Te at 3.53 Å", "Sb2, Sb3, Sb4, Sb5, Sb7 and Sb8": "6 Sb (3 at 2.92 and 3 at 3.37 to 3.39 Å) [octahedron, uneven bonds, angles 79 to 96°]", "Sb6": "6 Te (3 at 3.01 and 3 at 3.16 Å) [SbTe₆ octahedron]", "Te1": "6 Sb at 3.16 Å [TeSb₆ octahedron, angles 86 to 94°]", "Te2": "6 Sb (3 at 3.01 and 3 at 3.53 Å)"}, "lowest_mixture_of_other_formulas": [{"formula": "Sb", "share_of_atoms": 0.702}, {"formula": "Sb8Te9", "space_group": "R-3m", "share_of_atoms": 0.298, "formation_energy_eV_per_atom": -0.115}], "energy_above_that_mixture_meV_per_atom": 2}, "structure": {"cell": {"a": 4.321, "c": 109.71}, "sites": [["Sb", "6c", 0, 0, 0.056], ["Sb", "6c", 0, 0, 0.1045], ["Sb", "6c", 0, 0, 0.1598], ["Sb", "6c", 0, 0, 0.2081], ["Sb", "6c", 0, 0, 0.2635], ["Sb", "6c", 0, 0, 0.3156], ["Sb", "6c", 0, 0, 0.4241], ["Sb", "6c", 0, 0, 0.4724], ["Te", "3a", 0, 0, 0], ["Te", "6c", 0, 0, 0.3665]], "relaxed_in": "r²SCAN+rVV10", "before_relaxation": {"source": "a calculated one from the Materials Project", "space_group": "R-3m", "cell": {"a": 4.404, "c": 109.695}, "sites": [["Sb", "6c", 0, 0, 0.0558], ["Sb", "6c", 0, 0, 0.1038], ["Sb", "6c", 0, 0, 0.16], ["Sb", "6c", 0, 0, 0.2081], ["Sb", "6c", 0, 0, 0.264], ["Sb", "6c", 0, 0, 0.3151], ["Sb", "6c", 0, 0, 0.4238], ["Sb", "6c", 0, 0, 0.4719], ["Te", "3a", 0, 0, 0], ["Te", "6c", 0, 0, 0.3668]]}}, "notes_on_the_results": {"notes": ["DFT reaches this structure both by itself and after a learned potential has taken the relaxation's first steps. No distortion of lower symmetry was looked for, except any that an order of spins or orbitals brings, so the crystal may be unstable against one.", "The states at the Fermi level are averaged over about 0.1 eV. Its bands overlap so little that this average may be what gives it most of them, so they and the Sommerfeld coefficient are only rough.", "Through its 3 Te, Sb1 shares edges with 3 Sb, and corners with 9 Sb (Sb–Te–Sb 75 to 169°). Through its 6 Te, Sb6 shares edges with 12 Sb, and corners with 6 Sb (Sb–Te–Sb 169 to 180°).", "The strongest bonds, judged by their lengths, form layers, and the shortest contact between those is Sb–Sb at 3.37 Å.", "No moments survive from a start with parallel spins.", "It has no gap, as the valence and conduction bands overlap, by at least 0.13 eV.", "With spin–orbit coupling it has no gap, as the valence and conduction bands overlap by at least 0.07 eV. Without it there is none, as they overlap by at least 0.13 eV. The two overlaps come from different k-points, so a change in them needn't all be the coupling's.", "Its bands, in r²SCAN+rVV10, touch or overlap only slightly, and that functional can close a real gap."]}, "run_times": {"relaxation_and_ground_state": ["r²SCAN+rVV10 single point, 2 runs (19 atoms, spin-polarised): 14 s (49 k-points) and 17 s (64 k-points, light settings) on 16 vCPUs (AMD EPYC).", "r²SCAN+rVV10 single point, 2 runs (19 atoms): 11 s (64 k-points, light settings) and 30 s (25 k-points, spin-polarised) on 4 vCPUs (AMD EPYC).", "r²SCAN+rVV10 relaxation, 4 runs (19 atoms): from 12 s (25 k-points, 5 steps) to 24 s (169 k-points, 5 steps) on 16 vCPUs (AMD EPYC), summing to 77 s.", "r²SCAN+rVV10 single point with band energies, 3 runs (19 atoms, 100 k-points): from 15 s (bands at 24 k-points) to 32 s (bands at 63 k-points) on 16 vCPUs (AMD EPYC), summing to 73 s.", "r²SCAN+rVV10 single point with density of states (19 atoms, 49 k-points, 392-point k-mesh for the density of states): 15 s on 16 vCPUs (AMD EPYC).", "r²SCAN+rVV10+SOC single point with density of states (19 atoms, 49 k-points, 392-point k-mesh for the density of states): 9.7 min on 16 vCPUs (AMD EPYC).", "r²SCAN+rVV10+SOC single point with band energies (19 atoms, 49 k-points, bands at 10 k-points): 31 s on 16 vCPUs (AMD EPYC).", "Together these used 3.6 vCPU-hours."]}}